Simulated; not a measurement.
{"formula": "Ba2CdB6O12", "space_group": "R-3", "property": "Seebeck coefficient against doping and temperature", "of": {"carriers": "electrons"}, "method": {"name": "Boltzmann equation at a constant relaxation time, on HSE06's bands with spin–orbit coupling, as our own script fitted them to its levels and r²SCAN's", "program": "The DFT code and BoltzTraP2 26.3.1", "known_error": "In our only tests with gaps over 1 eV in r²SCAN, on three oxides and TiCoSb, whose gaps reach 2.2 eV, it fell short of all 14 measured coefficients, typically by a third."}, "notes": ["BoltzTraP2 interpolated the bands from 157 k-points that symmetry leaves distinct, and misses further points near the edges by about 2 meV.", "Each mass is that of one parabolic band with as many electrons and the same conductivity or Seebeck coefficient.", "The values without an axis are for grains of all orientations side by side.", "While one sign of carrier conducts, the coefficient depends on how the relaxation time changes with energy, and not on its length. The second set of values has scattering in proportion to the density of states, which in doped crystals missed measurements by more, nearly always falling short, and sometimes had the wrong sign.", "The highest power factor is sought among the dopings of 10¹⁷ to 10²¹ per cm³ that give the coefficient the carriers' own sign, and leave the Fermi level within 0.5 eV of the gap.", "Doping only moves the Fermi level in the static crystal's bands, which is crude at 10²¹ per cm³. Phonon drag and polarons are left out, and whether the crystal can be so doped or so heated isn't calculated.", "The remaining notes are on the crystal's structure and ground state.", "The gap in r²SCAN is typically 20 to 30% too narrow, by our tests."], "caution": "Some of these results are doubtful; see the notes after them.", "values": {"net_doping_per_cm3": [1e+18, 1e+19, 1e+20, 1e+21], "seebeck_coefficient_microvolt_per_K": {"300 K": [-417, -225, -75, null], "600 K": [-507, -311, -134, null], "900 K": [-561, -364, -178, null]}, "seebeck_coefficient_with_scattering_by_density_of_states_microvolt_per_K": {"300 K": [-367, -181, -48, null], "600 K": [-457, -262, -94, null], "900 K": [-508, -312, -130, null]}, "seebeck_coefficient_by_axis_microvolt_per_K": {"a": {"300 K": [-416, -224, -75, null], "600 K": [-506, -310, -133, null], "900 K": [-560, -363, -177, null]}, "c": {"300 K": [-417, -225, -75, null], "600 K": [-508, -312, -135, null], "900 K": [-562, -365, -179, null]}}, "conductivity_over_relaxation_time_1e18_per_ohm_m_s": {"300 K": [0.051, 0.51, 4.9, null], "600 K": [0.049, 0.49, 4.7, null], "900 K": [0.047, 0.47, 4.6, null]}, "conductivity_over_relaxation_time_by_axis_1e18_per_ohm_m_s": {"a": {"300 K": [0.044, 0.44, 4.2, null], "600 K": [0.042, 0.42, 4.1, null], "900 K": [0.041, 0.4, 3.9, null]}, "c": {"300 K": [0.065, 0.65, 6.2, null], "600 K": [0.063, 0.63, 6.1, null], "900 K": [0.061, 0.61, 5.9, null]}}, "fermi_level_above_the_conduction_band_bottom_eV": {"300 K": [-0.06, 0.01, 0.13, null], "600 K": [-0.17, -0.05, 0.12, null], "900 K": [-0.31, -0.13, 0.09, null]}, "conductivity_mass_in_electron_masses": {"300 K": [0.55, 0.56, 0.58, null], "600 K": [0.57, 0.57, 0.6, null], "900 K": [0.6, 0.6, 0.62, null]}, "seebeck_mass_in_electron_masses": {"300 K": [0.55, 0.55, 0.56, null], "600 K": [0.56, 0.56, 0.56, null], "900 K": [0.56, 0.56, 0.57, null]}, "highest_power_factor_over_relaxation_time_1e10_W_per_m_K2_s": {"300 K": 3.1, "600 K": 8.5, "900 K": 15}, "doping_at_that_power_factor_per_cm3": {"300 K": 4e+19, "600 K": 1e+20, "900 K": 2e+20}, "seebeck_coefficient_at_that_power_factor_microvolt_per_K": {"300 K": -130, "600 K": -137, "900 K": -140}, "gap_of_these_bands_eV": 6.25}, "structure": {"cell": {"a": 7.161, "c": 17.268}, "sites": [["Ba", "6c", 0, 0, 0.2092], ["Cd", "3a", 0, 0, 0], ["B", "18f", 0.0478, 0.2187, 0.5861], ["O", "18f", 0.0008, 0.2488, 0.9141], ["O", "18f", 0.0455, 0.211, 0.4119]], "relaxed_in": "r²SCAN", "starting_structure": "a calculated one from the Materials Project"}, "ground_state": {"method": "r²SCAN", "program": "dft", "energy_above_hull_meV_per_atom": 0, "magnetic_order": "none"}, "notes_on_the_results": {"notes": ["The bands are r²SCAN's, corrected by a fit to HSE06's own levels at 34 k-points. Near the edges the fit misses a point that is left out of it by about 3 meV, on average.", "The bands have a gap of 6.25 eV, against a gap of 5.14 eV in r²SCAN with spin–orbit coupling.", "Within 0.3 eV of their bottom, the conduction bands have minima at Γ (one valley).", "A null Seebeck coefficient at one doping is where the Fermi level would lie over 0.5 eV beyond the gap, which wasn't calculated."]}, "run_times": {"this_property": ["r²SCAN+SOC single point with band energies, 6 runs (21 atoms, 50 k-points): from 9 s (bands at 4 k-points) to 33 s (bands at 69 k-points) on 16 vCPUs (AMD EPYC), summing to 1.9 min.", "Gaussian-process model of a hybrid's correction to the bands, 3 runs: 1 to 2 s each on 4 vCPUs (AMD EPYC), summing to 5 s.", "HSE06+SOC single point with band energies, 2 runs (21 atoms, 16 k-points, light settings): 2.2 min (bands at 12 k-points) and 2.7 min (bands at 18 k-points) on 16 vCPUs (AMD EPYC).", "BoltzTraP2, band interpolation and Boltzmann transport (21 atoms, 11 bands, 157 irreducible k-points): 7 s on 4 vCPUs (AMD EPYC).", "BoltzTraP2, band interpolation and search for valleys (21 atoms, 11 bands, 157 irreducible k-points): 2 s on 4 vCPUs (AMD EPYC).", "Together these used 1.8 vCPU-hours."]}}